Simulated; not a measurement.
{"material": "amorphous SiO₂/largely crystalline HfO₂ with an oxide layer of 75% Tc and 25% Na", "family": "dipole layers between amorphous silica and largely crystalline hafnia", "design": {"dopant": "Na", "codopant": "Tc", "share": 75}, "added_cations_1e14_per_cm2": {"Na": 1.81, "Tc": 5.44}, "method": "Learned potentials made this structure. NEP89 quenched the two films, and PET-MAD relaxed them, and then, with every mass set to 25 u, melted the middle of the stack at 5000 K, held it at 3200 K for 4.5 ps, cooled it to 1400 K in 9 ps and then to 100 K, and relaxed it. r²SCAN at 500 eV (PAW, Γ point, dipole correction) then relaxed it for up to 12 steps, towards 0.12 eV/Å. Atoms tagged 0 stayed where the potentials put them, and those tagged 2 moved as one body. The undoped stacks' and crystalline oxides' values were calculated beforehand in the DFT code, with the same PAW files. A threshold shift is the vacuum step of a blank, which is the same stack with a layer of HfO₂, less this stack's. In trials with Tc alone, no chain of bonds joined the silica to the hafnia in 8 of 11 cells. The shift of such a cell is that of two separate faces with the oxide between them, and not of a bonded gate stack.", "check_against_measurements": "This method missed its check: for six elements, differences between mean shifts were 0.32 V off, where 0.25 was allowed and predicting no change gives 0.44. That supports a large change's direction, and not its size. The other quantities are unchecked. No measured shift was compared for Na. No measured shift was compared for Tc.", "limits": "There is no silicon channel, gate metal or fixed charge, and the layer was put at the interface by hand. The potentials have no explicit long-range electrostatics. PET-MAD's energies favour large dipoles more than r²SCAN's do, so it probably exaggerates differences between layers. The slab's free faces can set its gap. The melt's height is fixed by an assumed volume for each oxide, which the added thickness mostly repeats.", "note": "This is one small glass. Its step scatters from glass to glass by 0.6 to 1.2 V, depending on the layer, so only the mean of many is a prediction. A state's shares are as the DFT code divides it among the atoms, and another division would give other shares.", "zero_of_the_shifts": "The blank only adds HfO₂ to HfO₂, which should shift nothing, yet its vacuum step lies 0.26 ± 0.05 V from that of the stack with no layer, for an unknown cause. So the zero of these shifts is unsure by about that much, and those from the blank were mostly more negative than the measured ones.", "r2SCAN": {"vacuum_step_hafnia_less_silica_eV": -0.818, "slab_gap_eV": 1.92, "highest_filled_state_shares": {"O": 0.95, "Si": 0.0, "Hf": 0.05, "Na": 0.0, "Tc": 0.0}, "lowest_empty_state_shares": {"O": 0.48, "Si": 0.0, "Hf": 0.03, "Na": 0.0, "Tc": 0.48}, "threshold_shift_V": -0.701, "largest_force_left_eV_per_angstrom": 0.308, "dopants": {"Na": {"effective_coordination_number": 5.06, "oxygen_bond_angstrom": 2.435, "share_of_its_oxygens_on_Si": 0.11, "share_of_its_oxygens_on_Hf": 0.44}, "Tc": {"effective_coordination_number": 3.94, "oxygen_bond_angstrom": 1.713, "share_of_its_oxygens_on_Si": 0.0, "share_of_its_oxygens_on_Hf": 0.46}}, "Si_O_Si_bridges": 48, "oxygens_on_one_Si": 0, "O_O_bonds": 0}, "structure_from_the_learned_potentials": {"cell_angstrom": [10.5, 10.5, 32.0], "elements": "O Si O Si O O O Si O O Si Si O O Si Si O Si O Si O O O O O O Si O O Si Si O Si O O O O O O O O O Si O Si Si Si Si O O O O O O O O Si Si O O O O Si Si O O Si O O O O Si O O Hf O Hf O O O O O O O Hf Hf O Hf O O O O O O O O O O O Hf O Hf O O O Hf Hf O Hf O Hf O O O O Hf O O O O O Hf Hf Hf O Hf O Hf O O O O O Hf Hf O Hf Hf Hf O Hf O Hf O O O O Na O Tc O Tc O O Tc O O O O O O O O O O O Tc Tc O Na O O Tc O", "tags": "100110101110011100010110001110011100100000011001011110001000101100111110121121111111111222122111222222212111222122212121222111112221211222211122111111111111111111111111111111", "positions_angstrom": [[6.112, 1.286, 12.608], [8.084, 5.656, 6.901], [2.458, 1.23, 8.097], [0.558, 1.515, 12.261], [4.07, 6.031, 10.193], [4.621, 7.228, 5.806], [2.496, 3.063, 10.149], [8.967, 0.831, 7.485], [4.193, 7.027, 12.545], [5.828, 7.979, 10.693], [2.895, 3.316, 11.7], [7.81, 8.662, 7.102], [7.625, 8.585, 8.736], [8.455, 6.778, 10.9], [3.164, 6.274, 11.518], [6.556, 9.137, 9.821], [8.011, 5.58, 8.529], [2.859, 3.557, 6.068], [8.404, 7.239, 6.574], [8.468, 6.706, 12.521], [5.014, 1.647, 7.544], [9.407, 7.928, 13.131], [9.794, 2.583, 12.334], [6.356, 9.006, 6.47], [0.539, 3.223, 8.266], [4.599, 8.04, 8.269], [5.965, 2.55, 11.591], [9.31, 4.36, 10.465], [6.899, 6.934, 12.942], [5.016, 5.669, 6.22], [3.93, 6.607, 8.696], [7.216, 10.078, 10.972], [1.247, 7.384, 9.535], [2.612, 4.871, 12.095], [9.648, 1.973, 6.537], [4.716, 5.544, 7.798], [0.833, 0.897, 10.768], [10.43, 6.488, 9.253], [6.643, 5.344, 6.136], [5.637, 10.237, 9.059], [2.336, 6.854, 8.453], [2.965, 3.714, 7.679], [6.07, 1.26, 8.691], [7.255, 3.485, 11.918], [5.629, 7.737, 12.299], [10.417, 3.417, 6.747], [4.815, 8.59, 6.74], [9.53, 9.53, 12.708], [9.85, 0.458, 8.78], [9.668, 9.468, 11.092], [8.135, 10.152, 13.352], [1.941, 2.322, 12.587], [1.878, 7.162, 11.041], [3.967, 4.629, 5.473], [7.546, 1.38, 8.043], [0.984, 8.976, 9.345], [6.759, 10.334, 12.498], [3.644, 0.997, 6.955], [3.87, 9.921, 6.525], [9.304, 4.615, 6.516], [4.495, 3.135, 11.924], [1.226, 3.705, 5.764], [9.052, 5.8, 9.751], [8.848, 3.859, 11.943], [8.76, 9.914, 6.697], [3.258, 1.998, 5.708], [0.096, 10.188, 9.966], [5.676, 9.222, 12.99], [5.992, 2.179, 10.016], [8.967, 5.197, 12.918], [0.161, 0.151, 13.135], [2.073, 2.758, 8.632], [8.023, 10.381, 18.099], [3.224, 9.072, 24.705], [6.888, 8.649, 22.339], [8.635, 7.755, 22.848], [1.472, 7.958, 24.991], [1.544, 5.298, 22.266], [3.107, 7.41, 20.57], [0.233, 4.656, 19.884], [7.818, 7.388, 17.237], [2.834, 3.888, 15.084], [4.524, 4.693, 17.026], [6.758, 1.229, 20.183], [1.263, 9.136, 21.196], [3.219, 6.522, 22.426], [2.835, 4.742, 19.921], [10.222, 0.044, 26.093], [8.471, 4.142, 26.52], [4.97, 4.142, 26.527], [10.305, 2.386, 21.002], [8.474, 1.336, 26.468], [1.474, 9.396, 26.517], [6.478, 8.238, 20.5], [9.091, 5.04, 22.124], [1.761, 2.655, 22.862], [10.221, 9.072, 24.704], [8.47, 9.394, 26.519], [4.971, 6.585, 26.47], [3.223, 5.292, 26.096], [10.219, 1.295, 24.509], [3.224, 0.041, 26.096], [1.469, 6.586, 26.462], [8.388, 2.428, 22.702], [1.468, 1.338, 26.466], [2.661, 0.681, 18.735], [8.94, 3.836, 20.649], [1.219, 0.123, 22.683], [6.722, 0.042, 26.096], [3.224, 3.822, 24.705], [8.47, 2.706, 24.994], [5.486, 5.654, 19.435], [6.718, 3.823, 24.706], [3.224, 1.295, 24.514], [4.972, 9.393, 26.523], [1.652, 6.205, 19.28], [6.716, 6.546, 24.514], [1.765, 4.972, 17.424], [6.719, 9.074, 24.704], [4.848, 2.248, 22.814], [10.221, 6.544, 24.509], [8.47, 7.957, 24.993], [6.72, 5.291, 26.098], [10.267, 6.524, 22.396], [2.579, 1.821, 20.477], [4.608, 8.956, 20.452], [2.659, 10.045, 16.757], [1.556, 3.57, 21.05], [1.474, 4.144, 26.519], [3.223, 6.545, 24.512], [4.975, 1.336, 26.472], [4.962, 8.484, 16.309], [8.473, 6.583, 26.463], [3.067, 1.121, 22.439], [6.627, 1.414, 22.33], [10.223, 3.82, 24.704], [4.972, 7.955, 24.994], [1.473, 2.706, 24.992], [10.223, 5.292, 26.093], [1.533, 7.798, 22.882], [9.856, 0.862, 22.344], [0.759, 1.822, 15.202], [4.971, 2.705, 24.996], [6.72, 1.297, 24.512], [0.578, 1.218, 17.923], [2.831, 7.405, 17.897], [6.782, 3.802, 21.031], [9.924, 9.239, 18.717], [8.911, 4.931, 16.587], [10.286, 1.079, 16.359], [6.097, 1.777, 17.495], [3.033, 3.968, 16.746], [3.008, 2.342, 17.43], [8.755, 1.838, 16.356], [7.344, 1.398, 18.547], [2.581, 7.785, 15.148], [8.258, 5.443, 19.249], [4.371, 10.192, 18.962], [1.623, 9.629, 19.283], [5.534, 10.22, 21.96], [4.94, 7.752, 22.796], [10.422, 6.842, 17.984], [8.005, 10.387, 22.575], [8.434, 2.735, 18.804], [9.989, 9.983, 20.928], [10.004, 9.909, 16.028], [5.197, 4.367, 20.46], [8.837, 6.128, 17.758], [4.395, 4.889, 21.979], [7.49, 9.283, 15.899], [4.742, 3.007, 19.576], [3.166, 9.854, 21.507], [3.276, 8.43, 16.53], [0.386, 7.293, 20.577]]}, "structure_after_r2SCAN": {"cell_angstrom": [10.5, 10.5, 32.0], "elements": "O Si O Si O O O Si O O Si Si O O Si Si O Si O Si O O O O O O Si O O Si Si O Si O O O O O O O O O Si O Si Si Si Si O O O O O O O O Si Si O O O O Si Si O O Si O O O O Si O O Hf O Hf O O O O O O O Hf Hf O Hf O O O O O O O O O O O Hf O Hf O O O Hf Hf O Hf O Hf O O O O Hf O O O O O Hf Hf Hf O Hf O Hf O O O O O Hf Hf O Hf Hf Hf O Hf O Hf O O O O Na O Tc O Tc O O Tc O O O O O O O O O O O Tc Tc O Na O O Tc O", "tags": "100110101110011100010110001110011100100000011001011110001000101100111110121121111111111222122111222222212111222122212121222111112221211222211122111111111111111111111111111111", "positions_angstrom": [[6.102, 1.287, 12.597], [8.084, 5.656, 6.901], [2.458, 1.23, 8.097], [0.57, 1.524, 12.267], [4.071, 6.028, 10.189], [4.621, 7.228, 5.806], [2.505, 3.06, 10.139], [8.967, 0.831, 7.485], [4.185, 7.032, 12.541], [5.82, 7.98, 10.685], [2.906, 3.319, 11.687], [7.81, 8.662, 7.102], [7.625, 8.585, 8.736], [8.461, 6.793, 10.9], [3.164, 6.277, 11.512], [6.553, 9.133, 9.819], [8.011, 5.58, 8.529], [2.859, 3.557, 6.068], [8.404, 7.239, 6.574], [8.466, 6.717, 12.523], [5.014, 1.647, 7.544], [9.39, 7.955, 13.125], [9.802, 2.587, 12.292], [6.356, 9.006, 6.47], [0.539, 3.223, 8.266], [4.599, 8.04, 8.269], [5.971, 2.557, 11.586], [9.305, 4.369, 10.455], [6.89, 6.917, 12.918], [5.016, 5.669, 6.22], [3.93, 6.607, 8.696], [7.223, 10.072, 10.963], [1.246, 7.385, 9.535], [2.608, 4.869, 12.072], [9.648, 1.973, 6.537], [4.716, 5.544, 7.798], [0.848, 0.893, 10.774], [10.43, 6.488, 9.253], [6.643, 5.344, 6.136], [5.637, 10.237, 9.059], [2.336, 6.854, 8.453], [2.965, 3.714, 7.679], [6.07, 1.26, 8.691], [7.264, 3.483, 11.912], [5.627, 7.736, 12.294], [10.417, 3.417, 6.747], [4.815, 8.59, 6.74], [9.527, 9.555, 12.71], [9.85, 0.458, 8.78], [9.673, 9.487, 11.098], [8.143, 10.219, 13.332], [1.972, 2.311, 12.568], [1.879, 7.167, 11.037], [3.967, 4.629, 5.473], [7.546, 1.38, 8.043], [0.984, 8.976, 9.345], [6.759, 10.336, 12.483], [3.644, 0.997, 6.955], [3.87, 9.921, 6.525], [9.304, 4.615, 6.516], [4.507, 3.157, 11.915], [1.226, 3.705, 5.764], [9.049, 5.811, 9.754], [8.854, 3.869, 11.935], [8.76, 9.914, 6.697], [3.258, 1.998, 5.708], [0.102, 10.193, 9.968], [5.681, 9.224, 12.972], [5.989, 2.179, 10.014], [8.972, 5.205, 12.907], [0.166, 0.169, 13.154], [2.073, 2.758, 8.632], [7.703, 11.705, 18.144], [3.018, 10.509, 24.644], [6.706, 10.064, 22.279], [8.451, 9.172, 22.775], [1.265, 9.395, 24.93], [1.347, 6.752, 22.21], [2.896, 8.915, 20.529], [0.116, 6.147, 19.673], [7.915, 8.389, 16.447], [2.325, 5.164, 14.993], [4.38, 6.048, 16.528], [6.566, 2.792, 20.173], [1.088, 10.622, 21.14], [3.03, 7.959, 22.362], [2.68, 6.276, 19.955], [10.016, 1.482, 26.032], [8.265, 5.579, 26.458], [4.764, 5.579, 26.466], [10.067, 3.908, 20.899], [8.267, 2.774, 26.407], [1.268, 10.833, 26.456], [6.295, 9.656, 20.442], [8.956, 6.49, 21.858], [1.536, 4.124, 22.784], [10.015, 10.509, 24.643], [8.264, 10.831, 26.458], [4.765, 8.022, 26.409], [3.017, 6.729, 26.034], [10.013, 2.732, 24.448], [3.018, 1.478, 26.035], [1.262, 8.023, 26.401], [8.165, 3.855, 22.72], [1.262, 2.775, 26.405], [2.504, 2.141, 18.676], [8.818, 5.384, 20.31], [1.031, 1.599, 22.621], [6.516, 1.48, 26.035], [3.018, 5.259, 24.644], [8.264, 4.144, 24.932], [5.152, 7.22, 19.17], [6.512, 5.26, 24.645], [3.017, 2.732, 24.452], [4.766, 10.83, 26.462], [1.537, 7.713, 19.216], [6.51, 7.983, 24.453], [1.762, 6.459, 17.391], [6.513, 10.511, 24.642], [4.662, 3.693, 22.742], [10.015, 7.982, 24.448], [8.264, 9.395, 24.932], [6.514, 6.728, 26.036], [10.076, 7.981, 22.322], [2.378, 3.32, 20.393], [4.429, 10.408, 20.419], [2.599, 11.506, 16.687], [1.351, 5.041, 20.976], [1.268, 5.581, 26.458], [3.017, 7.982, 24.451], [4.769, 2.773, 26.411], [4.983, 10.02, 16.372], [8.267, 8.02, 26.402], [2.869, 2.617, 22.371], [6.455, 2.818, 22.34], [10.017, 5.257, 24.643], [4.766, 9.392, 24.933], [1.267, 4.144, 24.931], [10.016, 6.729, 26.031], [1.335, 9.257, 22.81], [9.67, 2.356, 22.278], [0.578, 2.426, 14.872], [4.765, 4.142, 24.935], [6.514, 2.734, 24.451], [0.499, 2.688, 17.681], [2.787, 8.902, 17.841], [6.692, 5.51, 20.683], [9.622, 10.482, 18.828], [9.451, 6.106, 16.3], [10.16, 2.126, 16.248], [5.936, 3.213, 17.44], [2.849, 5.369, 16.565], [2.92, 3.81, 17.373], [8.647, 2.896, 16.086], [7.13, 2.777, 18.524], [2.69, 9.262, 15.084], [8.15, 6.736, 18.704], [4.21, 11.649, 18.924], [1.425, 11.125, 19.208], [5.382, 11.641, 21.889], [4.719, 9.216, 22.731], [10.34, 8.302, 17.821], [7.85, 11.805, 22.524], [8.37, 3.989, 18.597], [9.812, 11.474, 20.866], [9.823, 10.939, 16.405], [5.038, 5.96, 20.268], [8.964, 7.361, 17.295], [4.374, 6.456, 21.86], [7.338, 10.579, 15.998], [4.549, 4.541, 19.509], [2.99, 11.368, 21.423], [3.289, 9.922, 16.5], [0.2, 8.768, 20.486]]}, "run_times": ["melt and quench of 2 cells with the learned potential PET-MAD, 64 runs (174 atoms): 2,402 to 5,936 s each on 4 vCPUs (AMD EPYC, Intel Xeon).", "r²SCAN relaxation, 128 runs (174 atoms): 200 to 1,229 s each on 16 vCPUs (AMD EPYC, Intel Xeon).", "HSE06 single point, 3 runs (174 atoms): 1,116 to 1,695 s each on 16 vCPUs (Intel Xeon)."]}